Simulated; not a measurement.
{"formula": "Y5Rh15B4", "space_group": "P4/mmm", "property": "plasma frequency and Fermi velocity", "method": {"name": "r²SCAN", "program": "The DFT code and BoltzTraP2 26.3.1", "known_error": "In our tests on 28 metals, its plasma frequencies missed the measured ones by 13% in the median and were mostly too high, most of all in the magnets Fe and FeSn, at 1.7 and 2.6 times the measured."}, "notes": ["BoltzTraP2 interpolated the bands from 2640 irreducible k-points. The sums over the Fermi surface are at 300 K, without spin–orbit coupling. The plasma frequency is Drude's, unscreened. All electrons are taken to have one mean free path λ, which isn't calculated. Correlations that make electrons heavier are left out.", "These are the figures of the magnetic order that is given, and can change much with that order."], "caution": "The crystal's structure or ground state is in some doubt; see the notes after the results.", "values": {"plasma_frequency_eV": 3.07, "rms_fermi_velocity_1e5_m_per_s": 2.72, "resistivity_times_mean_free_path_1e-16_ohm_m2": 15.4, "lowest_plasma_frequency_eV": 2.13, "highest_plasma_frequency_eV": 3.44, "resistivity_times_mean_free_path_along_best_axis_1e-16_ohm_m2": 12.1, "resistivity_times_mean_free_path_along_worst_axis_1e-16_ohm_m2": 33.4, "spin_polarisation_of_current_percent": -13}, "structure": {"cell": {"a": 4.172, "c": 20.426}, "sites": [["Y", "1a", 0, 0, 0], ["Y", "2g", 0, 0, 0.2021], ["Y", "2g", 0, 0, 0.4033], ["Rh", "1c", 0.5, 0.5, 0], ["Rh", "2e", 0, 0.5, 0.5], ["Rh", "2h", 0.5, 0.5, 0.2051], ["Rh", "2h", 0.5, 0.5, 0.4113], ["Rh", "4i", 0, 0.5, 0.1013], ["Rh", "4i", 0, 0.5, 0.3027], ["B", "2h", 0.5, 0.5, 0.1033], ["B", "2h", 0.5, 0.5, 0.3128]], "relaxed_in": "r²SCAN", "starting_structure": "a calculated one from the Materials Project"}, "ground_state": {"method": "r²SCAN", "program": "dft", "energy_above_hull_meV_per_atom": 23, "magnetic_order": "ferromagnetic", "kind_of_order_is_decided_in_this_method": false}, "notes_on_the_results": {"notes": ["The plasma frequency is 3.44 eV in the ab plane and 2.13 along c, with a root mean square of 3.07.", "The resistivity times λ is 12.1 × 10⁻¹⁶ Ω m² in the ab plane and 33.4 along c, with a harmonic mean of 15.4.", "The mean plasma frequency is 2.02 eV for the majority spin and 2.31 eV for the minority spin, which add in squares. In these sums the two spins have 0.36 and 0.36 states per eV and atom, with root-mean-square velocities of 2.53 and 2.89 × 10⁵ m/s. With one relaxation time, the current's spin polarisation is 13%, in favour of the minority spin.", "The remaining notes are on the crystal's structure and ground state.", "The magnetic order is undecided, since the lowest states are too close to rank with confidence. DFT often gives a metal weak moments that the real one lacks, so this one's may not be real."]}, "run_times": {"this_property": ["r²SCAN single point with band energies, 29 runs (24 atoms, 288 k-points, spin-polarised): from 73 s (bands at 160 k-points) to 5.6 min (bands at 264 k-points) on 16 vCPUs, summing to 89 min.", "BoltzTraP2, band interpolation and Boltzmann transport, 6 runs (24 atoms): from 4 s (27 bands, 40 irreducible k-points) to 74 s (28 bands, 2,640 irreducible k-points) on 4 vCPUs (AMD EPYC), summing to 1.9 min.", "Together these used 24 vCPU-hours."]}}